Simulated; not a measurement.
{"formula": "Mg3ZrCd4", "space_group": "P4/mmm", "property": "electric field gradients and quadrupole couplings", "method": {"name": "r²SCAN", "program": "dft", "known_error": "In our tests on 74 crystals, 83 quadrupole couplings of various elements lay typically 10% from the measured ones, and within 25% four times in five, though small ones can be far off."}, "notes": ["The gradients are for atoms at rest. Vzz is the tensor's principal value of largest size. A coupling is the size of eQVzz/h, for the isotope's tabulated quadrupole moment Q (Stone, IAEA, INDC(NDS)-0833, 2021). A site's number counts its element's sites in the structure's order."], "caution": "Some of these results are doubtful; see the notes after them.", "values": {"sites": {"Mg1": {"Vzz_1e21_V_per_m2": 0.94, "asymmetry": 0.0, "Vzz_axis": "along c", "isotope": "25Mg", "quadrupole_coupling_size_MHz": 4.54, "highest_NQR_line_MHz": 1.36}, "Mg2": {"Vzz_1e21_V_per_m2": 1.33, "asymmetry": 0.0, "Vzz_axis": "along c", "isotope": "25Mg", "quadrupole_coupling_size_MHz": 6.42, "highest_NQR_line_MHz": 1.93}, "Mg3": {"Vzz_1e21_V_per_m2": -0.39, "asymmetry": 0.0, "Vzz_axis": "along c", "isotope": "25Mg", "quadrupole_coupling_size_MHz": 1.89, "highest_NQR_line_MHz": 0.568}, "Zr": {"Vzz_1e21_V_per_m2": -1.82, "asymmetry": 0.0, "isotope": "91Zr", "quadrupole_coupling_size_MHz": 7.75, "highest_NQR_line_MHz": 2.33}, "Cd": {"Vzz_1e21_V_per_m2": -4.2, "asymmetry": 0.63}}}, "structure": {"cell": {"a": 4.726, "c": 7.47}, "sites": [["Mg", "1a", 0, 0, 0], ["Mg", "1b", 0, 0, 0.5], ["Mg", "1c", 0.5, 0.5, 0], ["Zr", "1d", 0.5, 0.5, 0.5], ["Cd", "4i", 0, 0.5, 0.2464]], "relaxed_in": "r²SCAN", "starting_structure": "a calculated one from the Alexandria database"}, "ground_state": {"method": "r²SCAN", "program": "dft", "energy_above_hull_meV_per_atom": 4, "magnetic_order": "none"}, "notes_on_the_results": {"notes": ["At Zr and Cd, a coarser mesh of k-points may change the gradient by up to a quarter, or by 0.04 × 10²¹ V/m² where it is small."]}, "run_times": {"this_property": ["r²SCAN single point with electric field gradients (8 atoms, 2,304 k-points): 7 s on 16 vCPUs (AMD EPYC).", "r²SCAN single point with electric field gradients (8 atoms, 1,210 k-points): 12 s on 4 vCPUs (AMD EPYC).", "Together these used 2.7 vCPU-minutes."]}}